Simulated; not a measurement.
{"formula": "Ga2S3", "space_group": "P6_1", "property": "point defect", "of": {"defect": "P on S's site", "site": ["S", "6a", 0.0014, 0.3457, 0.872]}, "method": {"name": "HSE06 supercell at one k-point, with the atoms held where r²SCAN left them after a search in PBEsol, and corrected for its size", "program": "VASP 6.6.1, with our DFT code for the band gap and the permittivities, and pydefect 0.10.1 for the correction", "known_error": "Only two deep acceptors' levels were checked, which were 0.06 and 0.13 eV deeper than measured."}, "notes": ["Only the nearest neighbours are listed, so longer bonds may be left out.", "The remaining notes are on the crystal's structure and ground state.", "The gap in r²SCAN is typically 20 to 30% too narrow, by our tests."], "caution": "Some of these results are doubtful; see the notes after them.", "values": {"host_band_gap_eV": 2.93, "stable_charges": [1, 0, -1], "transition_levels": [{"charges": "+1/0", "above_valence_band_eV": 0.36, "below_conduction_band_eV": 2.57}, {"charges": "0/-1", "above_valence_band_eV": 0.78, "below_conduction_band_eV": 2.14}]}, "structure": {"cell": {"a": 6.477, "c": 18.14}, "sites": [["Ga", "6a", 0.0055, 0.3316, 0], ["Ga", "6a", 0.0183, 0.364, 0.6636], ["S", "6a", 0.0014, 0.3457, 0.872], ["S", "6a", 0.0149, 0.3337, 0.5363], ["S", "6a", 0.0138, 0.6744, 0.7113]], "relaxed_in": "r²SCAN", "starting_structure": "a calculated one from the Materials Cloud three-dimensional crystals database, as copied in the data set Massive Atomic Diversity"}, "ground_state": {"method": "r²SCAN", "program": "our DFT code", "energy_above_hull_meV_per_atom": 0, "magnetic_order": "none"}, "notes_on_the_results": {"notes": ["Charges from +1 to −1 were calculated, in a supercell of 90 atoms whose images lie 11.2 Å apart. There, at one mean-value k-point, away from Γ, VASP relaxed eleven defect structures with PBEsol, and then, with r²SCAN, the best at each charge that the defect held. A relaxation stops, often at its first step in the second functional, once it is predicted to gain under 4 meV more in the first or 8 meV in the second, and that gain is counted. One that runs out of steps may have up to 50 meV left. The size correction (after Kumagai and Oba) uses a static permittivity of 8.5 to 10.9 by axis. Of three sites it is on the one that is lowest at a charge of −1, by 0.06 and 0.91 eV in PBEsol. Its other charges were started only there, and on another site its levels may differ.", "VASP then ran HSE06 on three of the defect's structures and on the perfect cell, with the atoms held. Those are the states that were stable in r²SCAN or might become so, and the hybrid hasn't tested any other charge. The valence-band top is the perfect cell's highest level, moved by r²SCAN's step from its k-point to the true top, and the gap of 2.9 eV is HSE06's by our DFT code.", "As the Fermi level rises through the gap, the defect's charge goes from +1 to 0, then −1. (+1/0) lies 0.36 eV above the valence-band top and 2.57 eV below the conduction-band bottom. (0/−1) lies 0.78 eV above the valence-band top and 2.14 eV below the conduction-band bottom.", "Counting from the valence-band top, the study from r²SCAN's energies, in the same gap, has (+1/0) at 0.21 eV; (0/−1) at 0.85 eV.", "At a charge of −1, it has 3 Ga at 2.29 Å, where S had 3 Ga at 2.32 Å, and lies 0.3 Å off the site. At a charge of 0, with one unpaired electron and 62% of the atoms' spin on one P, it has 3 Ga at 2.32 to 2.35 Å, where S had 3 Ga at 2.32 Å. At a charge of +1, it has 1 S at 2.30 Å and 3 Ga at 2.36 to 2.62 Å, where S had 3 Ga at 2.32 Å, and lies 0.6 Å off the site, and one S atom has moved 0.8 Å towards the defect's site.", "HSE06 often makes so wide a gap too narrow, by a few tenths of an eV or, in the widest, by over 2 eV, so levels may lie further from one edge or both than is given, and one just inside the true gap may be missed."]}, "run_times": {"this_property": ["Our DFT code, r²SCAN single point (30 atoms, 32 k-points): 25 s on 4 vCPUs (AMD EPYC).", "Our DFT code, HSE06 single point with band energies (30 atoms, 32 k-points, bands at 2 k-points): 3.2 min on 32 vCPUs (AMD EPYC).", "Our DFT code, r²SCAN single point with band energies (30 atoms, 50 k-points, bands at 4 k-points): 13 s on 16 vCPUs (AMD EPYC).", "Our DFT code, r²SCAN DFPT Γ-point phonons, permittivity and Born charges with their ground state (30 atoms, 50 k-points, further k-points of its own for the field's response): 4.8 min on 16 vCPUs (AMD EPYC).", "pydefect, finite-size charge corrections, 12 runs: 2 to 3 s each on 4 vCPUs, summing to 30 s.", "Its runs, timed or not, include those on the perfect crystal, and the semilocal search for the defect's structures."]}}